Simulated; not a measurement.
{"material": "Fd-3m LaRu₂(110) on Fd-3m LiGa(110)", "family": "joints between two conductors", "design": {"substrate": "LiGa", "film": "LaRu2", "fit": 1}, "method": "One abrupt interface between two stoichiometric slabs in vacuum, at 0 K, with the film strained to the substrate. Indices are on the axes of each space group's standard setting. Each crystal was relaxed beforehand in r²SCAN+rVV10 in VASP. The learned potential PET-MAD ranked its faces and endings, and with D3 chose the arrangement, and but for magnetic metals and some other magnets set the film's thinning and inner displacements and each slab's far face, which DFT holds as they are. r²SCAN+rVV10 in our DFT code (PAW, 480 eV, dipole correction) relaxed up to 6 Å on each side of the interface, and the same atoms of each slab alone, for up to three pairs of endings. The values are those of the pair with the highest work of separation less the cost of its two cuts, which is the potential's less what the bare slabs gain in DFT.", "check_against_measurements": {"summary": "The works were compared with published values for 30 pairs. The 6 pairs of solid elements, whose values rest on estimated surface energies, were 0.27 J/m² off (root mean square), but the 24 of a metal on a carbide, nitride or boride, mostly measured as liquid drops and then raised by 28% (the median by which the solid metals' calculated surface energies exceed their liquids' measured surface tensions), were 1.3 J/m² too high on average, and their differences hardly beat predicting none (1.15 against 1.26 J/m²). The work functions of 41 faces, nearly all of elements, were 0.31 eV off, and 0.11 eV too low on average. Works between other compounds, and the distance, are unchecked. About a fifth of the library was added after this comparison: most of its magnets, ordered alloys and semimetals, every crystal of over 24 atoms, and those with Pr, Nd or a noble gas.", "properties": {"work of separation": {"bar": "missed, with an error in a change of 1.18 J/m², against a bar of 0.45 and 1.44 for predicting no change", "least_change_taken_as_resolved": "1.45 J/m²"}, "contact potential": {"bar": "missed, with an error in a change of 0.41 eV, against a bar of 0.30 and 0.82 for predicting no change", "least_change_taken_as_resolved": "0.45 eV"}}}, "warnings": ["Nothing tests how far the two crystals would react in time, or whether this interface could be grown. Other faces, endings or oxygen contents can give very different values."], "caution": "Some of these results are doubtful; see the notes after them.", "substrate": {"formula": "LiGa", "space_group": "Fd-3m", "lattice_lengths_A": [6.139, 6.139, 6.139], "face": "(110)", "cells_in_the_ending": 1, "outer_planes_before_relaxing": "Li₂Ga₂, Li₂Ga₂ at 2.2 Å", "on_the_relaxed_bare_face": "each element's outermost atom lies at a depth of 0.0 Å for Li and 1.6 Å for Ga", "bare_work_function_eV": 3.47}, "film": {"formula": "LaRu2", "space_group": "Fd-3m", "lattice_lengths_A": [7.657, 7.657, 7.657], "face": "(110)", "cells_in_the_ending": 1, "outer_planes_before_relaxing": "Ru₂, La₂Ru₂ at 1.4 Å, Ru₂ at 2.7 Å", "on_the_relaxed_bare_face": "each element's outermost atom lies at a depth of 0.0 Å for Ru and 0.4 Å for La", "note": "The lattice lengths are the unstrained crystal's, and the bare levels the strained film's.", "bare_work_function_eV": 3.76}, "fit": "2 cells of LaRu₂(110) on 3 of LiGa(110), with [001] along [1-1-2], in 79.9 Å² and 132 atoms; the film is strained by −1.8% and −1.8% in the plane and +3.2% along its normal", "values": {"work_of_separation_J_per_m2": 2.61, "shortest_distance_across_A": 2.4, "contact_potential_eV": 0.29}, "standard_errors": {}, "definitions": {"work_of_separation_J_per_m2": "The energy to part the interface into two relaxed slabs, with the film still strained.", "shortest_distance_across_A": "The shortest distance between an atom of the substrate and one of the film.", "contact_potential_eV": "The film's work function less the substrate's, on the bare faces that join."}, "search": ["the learned potential PET-MAD, with D3's dispersion, relaxed 30 placings of 3 pairs of endings, and has a work of separation of 2.62 J/m² for this one", "LiGa ends, before relaxing and in one cell of its face, in Li₂Ga₂, Li₂Ga₂ at 2.2 Å", "LaRu₂ ends, before relaxing and in one cell of its face, in Ru₂, La₂Ru₂ at 1.4 Å, Ru₂ at 2.7 Å"], "other_endings": ["in the same DFT with LaRu₂ ending in Ru, La₂Ru₂ at 1.4 Å, Ru₂ at 2.7 Å (the cut goes through a plane of Ru₂, and leaves it partly filled, with Ru), which ranks 0.35 J/m² behind: contact potential −0.09 eV and work of separation 2.21 J/m², with a bare work function of 3.39 eV for LaRu₂ and Ru–Ga nearest across (its joined cell's furthest atom, of Ga, moved 1.90 Å; less sure, for a rearranged joined cell and a rearranged bare slab)", "in the same DFT with LaRu₂ ending in La₂Ru₂, Ru₂ at 1.4 Å, La₂Ru₂ at 2.7 Å, which ranks 0.46 J/m² behind: contact potential −0.70 eV and work of separation 2.13 J/m², with a bare work function of 2.78 eV for LaRu₂ and Ru–Ga nearest across (its joined cell's furthest atom, of Ga, moved 1.39 Å; less sure, for a rearranged joined cell and a rearranged bare slab)"], "bonding": "shortest distance across 2.40 Å (Ru–Ga, the film's atom first); contacts within 1.17 times their covalent radii and 0.7 Å of both atoms' shortest: Ru–Ga 15.0 per nm² at 2.40–2.87 Å, Ru–Li 15.0 per nm² at 2.56–3.01 Å, La–Ga 1.3 per nm² at 2.99 Å, La–Li 3.8 per nm² at 3.07–3.35 Å", "structure": {"cell_A": [[4.341, 6.139, 0.0], [-8.682, 6.139, 0.0], [0.0, 0.0, 40.32]], "symbols": "Li Li Ga Ga Li Li Ga Ga Li Li Ga Ga Li Li Ga Ga Li Li Ga Ga Li Li Ga Ga Li Li Ga Ga Li Li Ga Ga Li Li Ga Ga Li Li Ga Ga Li Li Ga Ga Li Li Ga Ga Li Li Ga Ga Li Li Ga Ga Li Li Ga Ga Li Li Ga Ga Li Li Ga Ga Li Li Ga Ga La La Ru Ru Ru Ru La La Ru Ru Ru Ru La La Ru Ru Ru Ru La La Ru Ru Ru Ru La La Ru Ru Ru Ru La La Ru Ru Ru Ru La La Ru Ru Ru Ru La La Ru Ru Ru Ru La La Ru Ru Ru Ru La La Ru Ru Ru Ru", "substrate_atoms": 72, "positions_from_the_learned_potential_A": [[-4.35, 10.87, 7.31], [-2.18, 9.09, 7.29], [-2.17, 6.22, 7.56], [-4.34, 7.61, 7.56], [-2.17, 7.7, 9.74], [-4.34, 6.11, 9.74], [-4.34, 9.23, 9.68], [-2.17, 10.72, 9.68], [-4.34, 10.74, 11.89], [-2.17, 9.22, 11.89], [-2.17, 6.13, 11.9], [-4.34, 7.68, 11.9], [-2.2, 7.65, 14.09], [-4.34, 6.01, 14.25], [-4.36, 9.25, 14.14], [-2.18, 10.72, 13.92], [-4.26, 11.14, 16.98], [-2.32, 9.33, 16.1], [-2.17, 6.17, 16.32], [-4.43, 7.62, 16.33], [-1.59, 8.96, 18.65], [-3.55, 6.87, 18.8], [-4.86, 9.04, 18.65], [-6.17, 5.12, 19.9], [-0.01, 4.73, 7.31], [-6.52, 9.09, 7.29], [-6.51, 6.22, 7.56], [-0.0, 1.47, 7.56], [-6.51, 7.7, 9.74], [-4.34, 12.25, 9.74], [-0.0, 3.09, 9.68], [2.17, 4.58, 9.68], [-0.0, 4.6, 11.89], [2.17, 3.08, 11.89], [-6.51, 6.13, 11.9], [0.0, 1.54, 11.9], [-6.51, 7.74, 14.08], [-4.34, 12.21, 14.19], [0.01, 3.12, 14.09], [2.15, 4.66, 14.06], [0.01, 4.51, 16.47], [-6.33, 9.41, 16.32], [-6.46, 5.98, 15.97], [0.16, 1.56, 16.23], [-6.49, 6.93, 18.14], [-4.34, 11.52, 19.69], [0.77, 2.9, 18.52], [2.09, 5.01, 18.43], [-4.35, 4.73, 7.31], [-2.18, 2.95, 7.29], [2.17, 6.22, 7.56], [-0.0, 7.61, 7.56], [-2.17, 1.56, 9.74], [-0.0, 6.11, 9.74], [-4.34, 3.09, 9.68], [-2.17, 4.58, 9.68], [-4.34, 4.6, 11.89], [-2.17, 3.08, 11.89], [2.17, 6.13, 11.9], [0.0, 7.68, 11.9], [-2.17, 1.6, 14.07], [-0.01, 6.15, 14.2], [-4.36, 3.12, 14.1], [-2.16, 4.61, 14.09], [-4.49, 4.74, 17.43], [-2.21, 3.04, 16.41], [2.13, 6.3, 16.23], [-0.1, 7.86, 16.27], [-1.07, 1.27, 18.7], [-0.04, 6.38, 18.32], [-3.34, 2.45, 19.3], [-2.04, 4.75, 18.55], [2.91, 4.28, 33.03], [-0.75, 3.71, 32.99], [-3.27, 2.41, 32.65], [-1.08, 0.92, 32.65], [1.08, 6.28, 31.46], [1.07, 1.66, 31.46], [-1.62, 2.49, 30.0], [3.76, 5.48, 30.01], [1.08, 3.97, 30.24], [-1.09, 5.52, 30.24], [1.08, 1.7, 28.72], [1.04, 6.26, 28.71], [2.68, 3.99, 27.33], [-0.58, 3.98, 27.34], [-3.29, 2.45, 27.33], [-1.12, 0.92, 27.33], [1.05, 6.29, 25.93], [1.05, 1.68, 25.93], [-1.61, 2.53, 24.5], [3.68, 5.54, 24.55], [1.05, 3.99, 24.46], [-1.08, 5.53, 24.33], [1.13, 1.76, 23.19], [0.98, 6.24, 23.05], [2.62, 3.91, 21.55], [-0.68, 3.89, 21.28], [-3.26, 2.45, 22.0], [-0.87, 0.92, 21.7], [1.55, 6.47, 20.46], [-7.46, 7.51, 20.47], [-1.44, 7.35, 33.03], [-5.09, 6.78, 32.99], [-7.61, 5.48, 32.65], [-5.42, 3.99, 32.65], [-3.26, 9.35, 31.46], [-3.27, 4.73, 31.46], [-5.96, 5.56, 30.0], [-0.58, 8.55, 30.01], [-3.26, 7.04, 30.24], [-5.43, 8.59, 30.24], [-3.27, 4.77, 28.72], [-3.3, 9.33, 28.71], [-1.66, 7.06, 27.33], [-4.92, 7.05, 27.34], [-7.63, 5.52, 27.33], [-5.46, 3.99, 27.33], [-3.29, 9.36, 25.93], [-3.29, 4.75, 25.93], [-5.95, 5.54, 24.62], [-0.55, 8.53, 24.62], [-3.23, 7.0, 24.56], [-5.44, 8.6, 24.55], [-3.18, 4.81, 23.05], [-3.33, 9.28, 23.25], [-1.52, 7.12, 21.4], [-4.82, 7.05, 21.74], [-7.64, 5.4, 22.1], [-1.13, 10.0, 22.09], [-3.27, 9.29, 20.58], [-3.72, 4.58, 20.37]], "relaxed_positions_A": [[-4.35, 10.87, 7.31], [-2.18, 9.09, 7.29], [-2.17, 6.22, 7.56], [-4.34, 7.61, 7.56], [-2.17, 7.7, 9.74], [-4.34, 6.11, 9.74], [-4.34, 9.23, 9.68], [-2.17, 10.72, 9.68], [-4.34, 10.74, 11.89], [-2.17, 9.22, 11.89], [-2.17, 6.13, 11.9], [-4.34, 7.68, 11.9], [-2.19, 7.63, 14.08], [-4.35, 6.03, 14.25], [-4.35, 9.24, 14.16], [-2.19, 10.73, 13.92], [-4.33, 10.99, 16.83], [-2.28, 9.31, 16.07], [-2.16, 6.16, 16.38], [-4.42, 7.6, 16.41], [-1.58, 8.92, 18.58], [-3.51, 6.85, 18.88], [-4.85, 8.98, 18.81], [-6.04, 5.03, 20.03], [-0.01, 4.73, 7.31], [-6.52, 9.09, 7.29], [-6.51, 6.22, 7.56], [-0.0, 1.47, 7.56], [-6.51, 7.7, 9.74], [-4.34, 12.25, 9.74], [-0.0, 3.09, 9.68], [2.17, 4.58, 9.68], [-0.0, 4.6, 11.89], [2.17, 3.08, 11.89], [-6.51, 6.13, 11.9], [0.0, 1.54, 11.9], [-6.5, 7.73, 14.07], [-4.33, 12.25, 14.16], [0.0, 3.1, 14.13], [2.17, 4.63, 14.12], [0.01, 4.51, 16.53], [-6.4, 9.31, 16.37], [-6.48, 5.99, 15.99], [0.12, 1.51, 16.29], [-6.44, 6.86, 18.22], [-4.2, 11.44, 19.63], [0.72, 2.85, 18.58], [2.11, 4.94, 18.54], [-4.35, 4.73, 7.31], [-2.18, 2.95, 7.29], [2.17, 6.22, 7.56], [-0.0, 7.61, 7.56], [-2.17, 1.56, 9.74], [-0.0, 6.11, 9.74], [-4.34, 3.09, 9.68], [-2.17, 4.58, 9.68], [-4.34, 4.6, 11.89], [-2.17, 3.08, 11.89], [2.17, 6.13, 11.9], [0.0, 7.68, 11.9], [-2.19, 1.59, 14.11], [-0.0, 6.11, 14.16], [-4.37, 3.13, 14.1], [-2.16, 4.58, 14.13], [-4.43, 4.73, 17.39], [-2.2, 2.98, 16.54], [2.11, 6.27, 16.29], [-0.1, 7.83, 16.22], [-1.12, 1.21, 18.8], [0.06, 6.47, 18.33], [-3.34, 2.46, 19.56], [-1.95, 4.77, 18.65], [2.91, 4.42, 33.19], [-0.75, 3.85, 33.16], [-3.27, 2.55, 32.82], [-1.08, 1.06, 32.82], [1.08, 6.41, 31.62], [1.07, 1.8, 31.63], [-1.61, 2.62, 30.17], [3.76, 5.61, 30.17], [1.08, 4.1, 30.41], [-1.09, 5.66, 30.4], [1.08, 1.83, 28.88], [1.04, 6.39, 28.88], [2.68, 4.13, 27.5], [-0.58, 4.12, 27.5], [-3.29, 2.58, 27.5], [-1.12, 1.06, 27.5], [1.05, 6.42, 26.1], [1.05, 1.82, 26.1], [-1.66, 2.59, 24.69], [3.63, 5.61, 24.71], [0.99, 3.91, 24.59], [-0.9, 5.58, 24.49], [1.06, 1.85, 23.25], [0.96, 6.32, 23.11], [2.7, 3.93, 21.71], [-0.61, 3.9, 21.44], [-3.13, 2.52, 22.16], [-0.85, 0.89, 21.77], [1.53, 6.42, 20.59], [-7.42, 7.5, 20.5], [-1.43, 7.49, 33.19], [-5.09, 6.92, 33.16], [-7.61, 5.62, 32.82], [-5.42, 4.13, 32.82], [-3.26, 9.48, 31.62], [-3.27, 4.86, 31.63], [-5.95, 5.69, 30.17], [-0.58, 8.68, 30.17], [-3.26, 7.17, 30.41], [-5.43, 8.73, 30.4], [-3.26, 4.9, 28.88], [-3.3, 9.46, 28.88], [-1.66, 7.2, 27.5], [-4.92, 7.19, 27.5], [-7.63, 5.65, 27.5], [-5.46, 4.12, 27.5], [-3.29, 9.49, 26.1], [-3.29, 4.89, 26.1], [-6.01, 5.7, 24.79], [-0.57, 8.65, 24.8], [-3.19, 7.04, 24.61], [-5.35, 8.71, 24.68], [-3.16, 4.97, 23.17], [-3.29, 9.37, 23.32], [-1.47, 7.26, 21.51], [-4.9, 7.09, 21.88], [-7.66, 5.42, 22.12], [-1.01, 10.14, 22.33], [-3.15, 9.22, 20.7], [-3.58, 4.66, 20.5]], "largest_force_eV_per_A": 0.045}, "notes_on_the_results": {"warnings": ["The joined cell has rearranged, moving an atom of Ga in LiGa by 1.7 Å, and another search could end elsewhere.", "Alone, the slab of LiGa has rearranged, moving an atom of Li by 2.3 Å. Its bare levels are that slab's, and the work is measured against it."]}, "run_times": ["structure search with the learned potential PET-MAD and D3 (132 atoms): 270 s on 16 vCPUs (AMD EPYC).", "r²SCAN+rVV10 relaxation of a slab in our DFT code, 8 runs (60 to 132 atoms): 89 to 876 s each on 16 vCPUs (Intel Xeon).", "r²SCAN+rVV10 single point of a slab in our DFT code, 7 runs (60 to 132 atoms): 61 to 951 s each on 16 vCPUs (Intel Xeon)."]}